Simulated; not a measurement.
{"formula": "LaPd3B", "space_group": "P4mm", "property": "relaxed structure and formation energy", "method": {"name": "r²SCAN", "program": "dft", "known_error": "On alloys and other crystals with few anions or none in our tests, it missed measured formation enthalpies by 0.05 eV per atom and volumes by 1.5% on average. Its competing phases and elements may have used any of our builds. Put on one zero, their energies agreed within 0.13 meV per atom in nine of ten, but about one magnetic run in fifty ended in another state."}, "notes": ["A learned potential took the relaxation's first steps, and DFT finished it. No distortion of lower symmetry was looked for, except any that an order of spins or orbitals brings, so the crystal may be unstable against one.", "The hull is built from a list of measured and predicted phases of these elements, in the same method. Most of those were relaxed by a learned potential and then loosely by DFT, which in a few left the potential's cell as it was.", "In our tests the cohesive energies of 22 transition metals missed by 0.4 eV per atom on average, and a compound carries its elements' errors in proportion.", "The states at the Fermi level are averaged over about 0.1 eV.", "A label such as Pd1 counts that element's sites, in the structure's order."], "values": {"formation_energy_eV_per_atom": -0.685, "energy_above_hull_meV_per_atom": 48, "cohesive_energy_eV_per_atom": 5.17, "band_gap_eV": 0.0, "states_at_fermi_level_per_eV_per_atom": 0.19, "unenhanced_sommerfeld_coefficient_mJ_per_K2_per_mol_of_atoms": 0.46, "density_g_per_cm3": 9.37, "volume_Å3_per_atom": 16.62, "magnetic_order": "none", "dimensions_of_bonding": 3, "is_polar": true, "nearest_neighbours_Å": {"Pd–B": 2.17, "La–Pd": 2.93}, "neighbours": {"La": "12 Pd (4 at 2.93, 4 at 3.20 and 4 at 3.27 Å)", "Pd1": "1 B at 2.17 Å, 4 Pd at 2.84 Å and 4 La at 2.93 Å [1 more B at 2.87 Å]", "Pd2": "2 B at 2.21 Å (133° apart), 6 Pd (2 at 2.84 and 4 at 2.87 Å) and 4 La (2 at 3.20 and 2 at 3.27 Å)", "B": "5 Pd (1 at 2.17 and 4 at 2.21 Å) [BPd₅ square pyramid]"}, "lowest_mixture_of_other_formulas": [{"formula": "LaPd3", "space_group": "Pm-3m", "share_of_atoms": 0.444, "formation_energy_eV_per_atom": -0.82, "structure_is_from": "the Materials Project"}, {"formula": "LaPd4B", "space_group": "Pnma", "share_of_atoms": 0.4, "formation_energy_eV_per_atom": -0.677, "structure_is_by_analogy": true}, {"formula": "LaB6", "space_group": "Pm-3m", "share_of_atoms": 0.156, "formation_energy_eV_per_atom": -0.628, "structure_is_from": "the Materials Project"}], "energy_above_that_mixture_meV_per_atom": 48}, "measured": ["Measured on LaBPd3 (Pm-3m): volume 15.13 Å³/atom (diffraction)."], "structure": {"cell": {"a": 4.06, "c": 5.039}, "sites": [["La", "1a", 0, 0, 0], ["Pd", "1b", 0.5, 0.5, 0.1127], ["Pd", "2c", 0.5, 0, 0.508], ["B", "1b", 0.5, 0.5, 0.6817]], "relaxed_in": "r²SCAN", "before_relaxation": {"source": "a calculated one from the Open Quantum Materials Database", "space_group": "P4mm", "cell": {"a": 4.087, "c": 5.055}, "sites": [["La", "1a", 0, 0, 0], ["Pd", "1b", 0.5, 0.5, 0.1148], ["Pd", "2c", 0.5, 0, 0.5125], ["B", "1b", 0.5, 0.5, 0.686]]}}, "notes_on_the_results": {"notes": ["The formation energy is relative to double hcp La, fcc Pd (ferromagnetic in r²SCAN, unlike the real metal; the moments lower that metal by about 10 meV per Pd atom) and α-rhombohedral B.", "Another structure of this formula, one built by analogy with a form of LaNi₃B, in space group Imma, lies 56 meV per atom above the crystal.", "No lower state came from starting with parallel spins.", "Its electrons could fill whole bands, but these overlap the next by at least 1.92 eV."]}, "run_times": {"relaxation_and_ground_state": ["The learned potential PET-MAD, first guess at the structure, which DFT may not use (5 atoms): 12 s on 4 vCPUs (AMD EPYC).", "r²SCAN single point, 5 runs (5 atoms): from 5 s (96 k-points, spin-polarised) to 17 s (1,008 k-points) on 4 vCPUs, summing to 46 s.", "r²SCAN relaxation (5 atoms, 490 k-points, 6 steps): 20 s on 4 vCPUs (AMD EPYC).", "r²SCAN single point with band energies (5 atoms, 500 k-points, bands at 238 k-points): 11 s on 4 vCPUs (AMD EPYC).", "Together these used 5.9 vCPU-minutes."]}}